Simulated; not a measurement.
{"formula": "Sc2V2Ge2N", "space_group": "I4/mmm", "property": "magnetocrystalline anisotropy and orbital moments", "method": {"name": "r²SCAN with spin–orbit coupling, in the projected form, by second variation, summed by tetrahedra, without the spins' canting", "program": "dft", "known_error": "On 20 ferromagnetic metals in our tests, given their measured structures and orders, it had the measured easy direction for 16 and the anisotropy constant within a factor of two for 10, but another order can reverse its sign. r²SCAN has no unique form for spins that can tilt. On 60 random magnets with small cells, in the DFT code but with smearing, older PAW data and coarser k-meshes, the spin–orbit part in its multicollinear form, which we trust less, differed from the projected form's by a median of 21%, and had the other sign for 6."}, "notes": ["In the calculated order, spins are opposed in half of the V–V pairs at 2.82 Å and in all at 3.98 Å. The real crystal's pattern can be another.", "The anisotropy is for 0 K, and includes the dipolar energy. We haven't tested the orbital moments against measurements.", "The remaining notes are on the crystal's structure and ground state.", "r²SCAN can give a metal moments that are too large, or that the real one lacks, and can choose the wrong order."], "caution": "The crystal's structure or ground state is in some doubt; see the notes after the results.", "structure": {"cell": {"a": 3.984, "c": 13.903}, "sites": [["Sc", "4e", 0, 0, 0.1603], ["V", "4c", 0, 0.5, 0], ["Ge", "4e", 0, 0, 0.3648], ["N", "2a", 0, 0, 0]], "relaxed_in": "r²SCAN", "starting_structure": "a calculated one from the Alexandria database"}, "values": {"anisotropy_constant_MJ_per_m3": 0.24, "anisotropy_energy_meV_per_magnetic_atom": 0.083, "easy_axis": "[1 −1 0]", "hard_axis": "c", "direction_is_clear_of_the_k_point_error": true, "orbital_moments_μB": {"spins along [1 −1 0]": {"V": -0.02}, "spins along [110]": {"V": -0.02}}}, "ground_state": {"method": "r²SCAN", "program": "dft", "energy_above_hull_meV_per_atom": 50, "magnetic_order": "antiferromagnetic"}, "notes_on_the_results": {"notes": ["Spin–orbit coupling is added to the collinear state by second variation. In r²SCAN the spin moments within atomic spheres are V ±1.28 μB.", "The easiest direction is [1 −1 0]. Spins along [110] cost 0.083 meV per magnetic atom more, and along c, the hardest, 0.168. The barrier between the first two is K = 0.240 MJ/m³, to within about 0.010 from the k-points and how they are summed. The order has less symmetry than the crystal, and this is for the domain whose spins are reversed by the shortest step along [1 −1 1] and kept by that along [111].", "In meV per magnetic atom, the energy along [110] less that along [1 −1 0] is made of +0.0396 from spin–orbit coupling in second variation with smearing, +0.0034 from removing the smearing and +0.0395 from the dipolar fields between the atoms (without a sample's shape). Half the change in each element's spin–orbit energy is Sc −0.0051, V +0.0299, Ge +0.0148, N +0.0002. That splits what two elements cause together equally between them, and would add up to the first part if second order were exact.", "Orbital moments are means over a site's atoms, projected on orthogonalised (Löwdin) atomic orbitals, in second variation, and positive where parallel to the atom's spin.", "The dipolar part is summed over the spin density of the run without spin–orbit coupling. It leaves out each atom's field on itself, taking an atom to be all the points that lie nearest to it. With touching spheres as the atoms, it would be +0.041 meV per magnetic atom, in place of +0.039.", "In its projected form, r²SCAN sees the spin density only along the direction that is being tested, so a tilt of the spins away from that direction has no exchange field. Symmetry lets the spins cant when they lie along some of these directions. The projected form leaves out the energy of that canting, which can exceed the whole anisotropy, and reverse its sign.", "The finest k-mesh has 2,400 points. The directions' energies are summed on it by tetrahedra, which have no smearing but converge more slowly with the k-mesh. The density, the spin and orbital moments and the elements' shares have a Gaussian smearing of 0.1 eV. The PAW data and the cutoff, of 561 eV, are the defaults of the DFT code.", "The remaining notes are on the crystal's structure and ground state.", "In its magnetic order, a distortion strains the crystal by up to 0.7%, which is averaged out in the structure that is given."]}, "run_times": {"this_property": ["r²SCAN single point (14 atoms, 300 k-points, spin-polarised): 51 s on 8 vCPUs (Intel Xeon).", "NumPy and SciPy, dipolar sum over the spin density: 9 s on 8 vCPUs (Intel Xeon).", "r²SCAN single point with force-theorem magnetic anisotropy, continued from the converged state (14 atoms, 300 k-points, 2,400-point k-mesh for the non-self-consistent bands, spin-polarised): 6.0 min on 8 vCPUs (Intel Xeon).", "Together these used 56 vCPU-minutes."]}}